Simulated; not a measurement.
{"conductor": "W (bcc)", "grain_boundary": "asymmetric 35.4° boundary (1 -4 1)/(-11 -4 5) (Σ27)", "guest": "O", "series": ["One O atom in each repeat of the asymmetric 35.4° boundary (1 -4 1)/(-11 -4 5) (Σ27) of W (bcc)"], "method_of_the_energies": "Plane-wave PAW DFT in our DFT code, at 0 K, without vibrations or spin–orbit coupling. The periodic cell has 244 atoms, and two boundaries about 15 Å apart, which an inversion makes alike. r²SCAN relaxed its atoms (to 0.015 eV/Å, on a coarser mesh, and without the program's test for saddles) and its third vector. The energies are single points on a mesh of 16 k-points in the whole zone, in a single layer along the normal, with a Gaussian smearing of 0.15 eV extrapolated to none, and with the search for lower electronic states on. Those in PBEsol and RPBE are on r²SCAN's structures, scaled evenly to each method's own bulk volume. The plane waves fade out smoothly around 540 eV in r²SCAN, 510 eV in PBEsol and 510 eV in RPBE. The segregation energy is the cost of moving the guest to the boundary from the perfect crystal, so a negative one favours the boundary. In the perfect crystal the guest has the lowest of 4 forms that r²SCAN relaxed, in holes that a learned potential proposed or in an atom's place. That cell is fixed, and has 144 sites and 64 k-points. Any of the host's atoms that are gained or lost count at the bulk's energy. The clean boundary has the same cutoffs and k-points.", "method_of_the_resistance": "Landauer transmission at zero bias between two semi-infinite perfect crystals, from plane-wave PAW DFT in our DFT code, in r²SCAN, PBEsol and LAK (the meta-GGA of Lebeda, Aschebrock and Kümmel), all on one structure. The junction's potential comes from a slab of 365 atoms, with about 15 Å or more of each crystal, k-points that span 38 Å or more, a Gaussian smearing of 0.1 eV and no search for lower electronic states. Each crystal's potential comes from a bulk run of its own. The plane waves fade out smoothly around 540 eV in r²SCAN, 510 eV in PBEsol and 570 eV in LAK. The conductance per area, G, is averaged over the electrons' energies at 300 K, with the atoms at rest, and is summed over 42 inequivalent k-points in r²SCAN, on a fixed mesh of 10×8. With G₁ and G₂ the perfect crystals' ballistic conductances, the specific resistance is 1/G − (1/G₁ + 1/G₂)/2, a formula that takes the arriving electrons' directions to be randomised. 1 fΩ m² is 10⁻¹⁵ Ω m². The junction is one boundary of the periodic cell, cut midway to the next on each side, and not relaxed again. The program's second, refined self-consistent run was left out.", "structure_found_by": "The clean boundary is the lowest that r²SCAN relaxed after a search on learned potentials. The learned potential PET-MAD relaxed one O atom in each of 226 of the boundary's holes, which gave 88 unlike sites that lie within 4 Å of its plane and beside a disturbed atom. This series takes that potential's three lowest, and others spread evenly over its ranks. This one was number 3 from the lowest, and r²SCAN relaxed it, with no annealing. The guests repeat with the cell.", "tests": "For three lone O and C atoms at such boundaries in Ru and Cu, finer meshes at the boundary changed the segregation energy by at most 0.025 eV (2.5%). A finer sum over k-points, with 15 Å of each crystal in place of 11, changed the added resistance by at most 3% of itself. Thicker grains weren't tested with a guest. Without one, grains about 1.7 times as thick changed the resistance by 7% in MoSi2, by 4% in Cu and by under 2% in seven other conductors. On 15 ordered grain boundaries in 11 conductors, 25 Å of each crystal in the slab changed the resistance by at most 0.5%. As a second code, SIESTA with TBtrans repeated 21 of our smaller general boundaries and faults in PBEsol, on the same structures and by the same formula. Of those, 9 had guests, and all were drawn at random. Our DFT code's whole resistance differed from SIESTA's by a median 0.9%, and by at most 19%.", "lab_check": "We found no usable measurement of what a known amount of an impurity adds to a boundary's resistance. On elemental metals' clean boundaries this method missed its lab check, as in earlier studies, since real polycrystals resisted up to several times as much. These energies haven't been compared with measurements.", "geometry": {"chosen": "At random, from the boundaries with unlike planes on the two sides that fit a small periodic cell, are turned by over 15° and lie over 10° from a symmetric one, leaving out those near Σ3 to Σ11. It stands for a general boundary, but isn't a draw from a real film's.", "lower grain": {"plane": "(1 -4 1)", "along_x": "[-1 -1 -3]"}, "upper grain": {"plane": "(-11 -4 5)", "along_x": "[-1 -1 -3]"}, "disorientation_deg": 35.4, "that_smallest_equivalent_rotation's_axis_from_the_boundary's_normal_deg": 18, "sigma": 27, "largest_strain_of_either_grain_in_the_plane_percent": 0.0, "r²SCAN_lattice_constants_A": [3.169, 3.169, 3.169]}, "guests_per_nm2": 0.78, "segregation_energy_eV": {"r²SCAN": -3.31, "PBEsol": -3.17, "RPBE": -3.03}, "resistance": {"r²SCAN": {"specific_resistance_fOhm_m2": 1.54, "conductance_per_fOhm_m2": 0.3691, "perfect_crystal's_ballistic_conductance_per_fOhm_m2": {"lower grain": 0.867, "upper grain": 0.846}, "percent_of_channels_reflected": {"lower grain": 57.4, "upper grain": 56.4}, "percent_that_must_reflect_for_want_of_a_channel_at_the_same_wavevector_of_this_cell": {"lower grain": 6.0, "upper grain": 3.0}, "change_in_the_resistance_on_every_other_k_point_percent": 1.1}, "PBEsol": {"specific_resistance_fOhm_m2": 1.45, "conductance_per_fOhm_m2": 0.3982, "perfect_crystal's_ballistic_conductance_per_fOhm_m2": {"lower grain": 0.948, "upper grain": 0.929}, "percent_of_channels_reflected": {"lower grain": 58.0, "upper grain": 57.2}, "percent_that_must_reflect_for_want_of_a_channel_at_the_same_wavevector_of_this_cell": {"lower grain": 6.0, "upper grain": 4.0}, "change_in_the_resistance_on_every_other_k_point_percent": -1.3}, "LAK": {"specific_resistance_fOhm_m2": 1.75, "conductance_per_fOhm_m2": 0.324, "perfect_crystal's_ballistic_conductance_per_fOhm_m2": {"lower grain": 0.764, "upper grain": 0.735}, "percent_of_channels_reflected": {"lower grain": 57.6, "upper grain": 55.9}, "percent_that_must_reflect_for_want_of_a_channel_at_the_same_wavevector_of_this_cell": {"lower grain": 7.0, "upper grain": 3.0}, "change_in_the_resistance_on_every_other_k_point_percent": 1.8}, "PBEsol+SOC": {"no_result": "It ran out of memory."}}, "its_range_across_methods_as_percent_of_their_mean": 19.4, "resistivity_that_one_such_boundary_across_a_line_every_10_nm_would_add_uOhm_cm": {"r²SCAN": 15.4, "PBEsol": 14.5, "LAK": 17.5}, "the_clean_boundary": {"r²SCAN_energy_J_m2": 2.85, "specific_resistance_fOhm_m2": {"r²SCAN": 1.45, "PBEsol": 1.36, "LAK": 1.66}}, "added_resistance": {"fOhm_m2": {"r²SCAN": 0.089, "PBEsol": 0.081, "LAK": 0.096}, "as_percent_of_the_clean": {"r²SCAN": 6.1, "PBEsol": 5.9, "LAK": 5.8}, "agreement": "Every method has the resistance rise.", "fOhm_m2_on_every_other_k_point": {"r²SCAN": 0.088, "PBEsol": 0.078, "LAK": 0.103}}, "the_boundary": {"about": "In r²SCAN, against the perfect crystal with as many atoms. An atom is disturbed if its dozen or so nearest neighbours lie, as a root mean square, over 0.27 Å from their places on either side. Those counts, the distances and the holes are of the host's atoms alone. A guest's neighbours reach to 1.25 times its shortest bond to another element, allowing for the atoms' sizes.", "guests": [{"height_over_the_boundary's_plane_A": -2.3, "neighbours_A": [["W", 2.08], ["W", 2.09], ["W", 2.1], ["W", 2.13], ["W", 2.15]], "Voronoi_volume_A3": 11.6, "Bader_charge_e": -1.29}], "the_guest_in_the_bulk": {"sort": "an added atom", "neighbours_A": [["W", 1.95], ["W", 1.95], ["W", 1.96], ["W", 1.96]], "Voronoi_volume_A3": 10.2, "Bader_charge_e": -1.31}, "farthest_that_a_host_atom_moved_A": 0.25, "with_the_guests": {"repeat's_area_A2": 127.8, "excess_volume_A3_per_A2": 0.33, "disturbed_atoms_per_nm2": 39.9, "thickness_of_their_layer_A": 7.9, "change_in_pairs_within_3.83_A_per_nm2": {"W–W": -11.0}, "shortest_distances_A": {"W–W": {"here": 2.53, "in_the_bulk": 2.74}}, "roomiest_hole's_distance_to_its_atoms_A": {"here": 2.16, "in_the_bulk": 1.77}}, "clean": {"repeat's_area_A2": 127.8, "excess_volume_A3_per_A2": 0.29, "disturbed_atoms_per_nm2": 37.6, "thickness_of_their_layer_A": 6.4, "change_in_pairs_within_3.83_A_per_nm2": {"W–W": -9.4}, "shortest_distances_A": {"W–W": {"here": 2.55, "in_the_bulk": 2.74}}, "roomiest_hole's_distance_to_its_atoms_A": {"here": 2.11, "in_the_bulk": 1.77}}}, "structure": {"repeat_in_the_plane_A": [[10.5103, 0.0, 0.0], [0.4777, 12.1613, 0.0]], "lower_crystal": {"fills_the_heights_below_A": -0.373, "vectors_A": [[-1.911, -4.0538, 0.0], [5.2552, 0.0, 0.0], [-2.8664, -1.126, 0.7469]], "atoms_A": [["W", 5.494, 6.081, 0.0]]}, "atoms_between_A": [["W", 7.41, 10.141, -0.017], ["W", 2.153, 10.135, -0.015], ["W", 5.494, 6.081, 0.0], ["W", 0.239, 6.081, 0.0], ["W", 8.835, 2.026, 0.015], ["W", 3.578, 2.02, 0.017], ["W", 4.545, 9.008, 0.728], ["W", 9.798, 9.008, 0.73], ["W", 0.71, 0.903, 0.757], ["W", 7.882, 4.952, 0.759], ["W", 2.626, 4.948, 0.761], ["W", 5.969, 0.905, 0.767], ["W", 1.68, 7.88, 1.469], ["W", 6.937, 7.884, 1.474], ["W", 3.58, 11.938, 1.488], ["W", 8.831, 11.939, 1.491], ["W", 5.01, 3.827, 1.509], ["W", 10.266, 3.826, 1.514], ["W", 5.971, 10.821, 2.218], ["W", 0.704, 10.818, 2.221], ["W", 4.067, 6.749, 2.23], ["W", 9.32, 6.748, 2.231], ["W", 7.393, 2.709, 2.262], ["W", 2.136, 2.706, 2.263], ["W", 3.11, 9.692, 2.953], ["W", 8.362, 9.696, 2.959], ["W", 6.445, 5.624, 2.995], ["W", 1.187, 5.617, 2.997], ["W", 4.512, 1.583, 3.001], ["W", 9.762, 1.583, 3.01], ["W", 5.511, 8.556, 3.689], ["W", 10.774, 8.554, 3.693], ["W", 1.607, 0.462, 3.715], ["W", 8.828, 4.493, 3.772], ["W", 6.916, 0.472, 3.773], ["W", 3.571, 4.484, 3.774], ["W", 2.64, 7.4, 4.434], ["W", 7.895, 7.411, 4.435], ["W", 4.489, 11.496, 4.463], ["W", 9.761, 11.515, 4.506], ["W", 5.955, 3.394, 4.515], ["W", 0.706, 3.372, 4.527], ["W", 1.683, 10.402, 5.164], ["W", 6.924, 10.41, 5.173], ["W", 10.287, 6.281, 5.226], ["W", 5.03, 6.283, 5.232], ["W", 8.338, 2.272, 5.277], ["W", 3.027, 2.226, 5.28], ["W", 9.368, 9.188, 5.818], ["W", 4.094, 9.172, 5.822], ["W", 5.55, 1.244, 5.988], ["W", 2.167, 5.169, 6.009], ["W", 7.421, 5.191, 6.012], ["W", 0.133, 1.166, 6.033], ["O", 3.654, 0.421, 6.213], ["W", 6.516, 8.116, 6.636], ["W", 1.261, 8.104, 6.637], ["W", 4.533, 4.009, 6.824], ["W", 9.791, 4.03, 6.826], ["W", 5.295, 11.177, 7.357], ["W", 10.597, 11.124, 7.376], ["W", 8.876, 6.991, 7.436], ["W", 3.623, 6.98, 7.445], ["W", 6.879, 2.963, 7.547], ["W", 1.588, 2.962, 7.561], ["W", 7.657, 0.487, 7.603], ["W", 7.978, 10.08, 7.768], ["W", 2.245, 0.481, 7.771], ["W", 2.721, 10.046, 7.809], ["W", 0.783, 5.942, 8.229], ["W", 6.039, 5.952, 8.239], ["W", 5.217, 8.85, 8.736], ["W", 10.462, 8.818, 8.744], ["W", 9.943, 1.433, 8.947], ["W", 3.121, 4.506, 8.968], ["W", 8.383, 4.507, 8.974], ["W", 4.748, 1.407, 9.04], ["W", 6.587, 11.207, 9.657], ["W", 1.314, 11.181, 9.711], ["W", 7.847, 8.729, 9.939], ["W", 2.597, 8.709, 9.951], ["W", 0.337, 4.141, 10.162], ["W", 5.6, 4.153, 10.168], ["W", 4.162, 6.579, 10.222], ["W", 9.406, 6.592, 10.223], ["W", 7.089, 1.861, 10.304], ["W", 1.815, 1.86, 10.318], ["W", 8.996, 11.68, 10.603], ["W", 3.735, 11.674, 10.628], ["W", 5.067, 9.377, 11.237], ["W", 10.321, 9.376, 11.24], ["W", 6.504, 7.01, 11.333], ["W", 1.244, 6.999, 11.333], ["W", 7.955, 4.719, 11.577], ["W", 2.698, 4.716, 11.579], ["W", 4.152, 2.401, 11.621], ["W", 9.407, 2.403, 11.622], ["W", 5.589, 0.105, 11.996], ["W", 0.328, 0.11, 12.004], ["W", 7.493, 9.92, 12.336], ["W", 2.238, 9.908, 12.348], ["W", 8.886, 7.566, 12.647], ["W", 3.633, 7.564, 12.648], ["W", 5.1, 5.227, 12.788], ["W", 10.353, 5.225, 12.788], ["W", 1.279, 2.906, 12.949], ["W", 6.535, 2.907, 12.95], ["W", 7.978, 0.605, 13.179], ["W", 2.727, 0.602, 13.185], ["W", 4.621, 10.448, 13.568], ["W", 9.873, 10.448, 13.57], ["W", 6.045, 8.092, 13.846], ["W", 0.789, 8.092, 13.848], ["W", 7.476, 5.764, 14.054], ["W", 2.221, 5.763, 14.055], ["W", 8.922, 3.436, 14.22], ["W", 3.667, 3.435, 14.221], ["W", 5.102, 1.127, 14.452], ["W", 10.357, 1.129, 14.456], ["W", 7.012, 10.954, 14.775], ["W", 1.756, 10.956, 14.776], ["W", 8.433, 8.631, 15.089], ["W", 3.178, 8.628, 15.089], ["W", 4.616, 6.301, 15.305], ["W", 9.87, 6.301, 15.305]], "upper_crystal": {"fills_the_heights_above_A": 15.392, "vectors_A": [[-5.2552, 0.0, 0.0], [-0.4777, -12.1613, 0.0], [1.4332, -2.3272, 0.249]], "atoms_A": [["W", 11.305, 3.972, 15.517]]}}, "run_times": ["relaxations of the guest in the boundary's holes, on the learned potential PET-MAD (244 atoms): 1,123 s on 32 vCPUs (AMD EPYC).", "r²SCAN relaxation of the boundary with its guest, in our DFT code (244 atoms): 475 s on 32 vCPUs (Intel Xeon).", "r²SCAN single points of the grains' perfect crystals, in our DFT code, 2 runs (1 atoms): 8 to 42 s each on 16 vCPUs (AMD EPYC).", "r²SCAN relaxation of the clean boundary, in our DFT code (242 atoms): 199 s on 32 vCPUs (AMD EPYC 9755).", "relaxations of the guest in the perfect crystal's holes, on the learned potential PET-MAD (145 atoms): 71 s on 32 vCPUs (AMD EPYC).", "r²SCAN relaxation of the guest in the perfect crystal, in our DFT code, 4 runs (144 to 145 atoms): 389 to 1,197 s each on 16 vCPUs (AMD EPYC, AMD EPYC 9755, Intel Xeon 6975P-C).", "r²SCAN single point of the perfect supercell, in our DFT code (144 atoms): 247 s on 16 vCPUs (Intel Xeon).", "r²SCAN single point of the guest in the perfect crystal, in our DFT code (145 atoms): 95 s on one H100.", "r²SCAN single point of the perfect supercell, in our DFT code (144 atoms): 69 s on one H100.", "PBEsol relaxation of the bulk, in our DFT code (1 atoms): 9 s on one H200.", "PBEsol single point of the guest in the perfect crystal, in our DFT code (145 atoms): 57 s on one H100.", "PBEsol single point of the perfect supercell, in our DFT code (144 atoms): 40 s on one H100.", "RPBE relaxation of the bulk, in our DFT code (1 atoms): 7 s on one H200.", "RPBE single point of the guest in the perfect crystal, in our DFT code (145 atoms): 58 s on one H100.", "RPBE single point of the perfect supercell, in our DFT code (144 atoms): 38 s on one H100.", "r²SCAN single point of the bicrystal with its guests, in our DFT code (244 atoms): 112 s on one H100.", "PBEsol single point of the bicrystal with its guests, in our DFT code (244 atoms): 50 s on one H100.", "PBEsol single points of the grains' perfect crystals, in our DFT code (1 atoms): 43 s on 16 vCPUs (Intel Xeon).", "RPBE single point of the bicrystal with its guests, in our DFT code (244 atoms): 51 s on one H100.", "RPBE single points of the grains' perfect crystals, in our DFT code (1 atoms): 60 s on 16 vCPUs (AMD EPYC).", "r²SCAN single point of the bicrystal, in our DFT code (242 atoms): 110 s on one H100.", "PBEsol single point of the bicrystal, in our DFT code (242 atoms): 1,644 s on 32 vCPUs (AMD EPYC).", "RPBE single point of the bicrystal, in our DFT code (242 atoms): 2,799 s on 32 vCPUs (Intel Xeon).", "r²SCAN transmission in our DFT code, 2 runs (364 to 365 atoms): 568 to 612 s each on one H100.", "PBEsol transmission in our DFT code, 2 runs (364 to 365 atoms): 334 to 358 s each on one H100.", "LAK transmission in our DFT code, 2 runs (364 to 365 atoms): 682 to 696 s each on one H100.", "transmission in our DFT code, with no result as it ran out of memory, 4 runs: 131 to 417 s each on one H100.", "PBEsol+SOC transmission in our DFT code, in which at least one calculation stopped for want of memory, 4 runs: 545 to 863 s each on 32 vCPUs (AMD EPYC, Intel Xeon).", "r²SCAN relaxation of the boundary with its guests taken out again, in our DFT code (242 atoms): 209 s on 32 vCPUs (AMD EPYC)."]}